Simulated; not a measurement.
{"formula": "Fe2IrBr8", "space_group": "Cm", "property": "band gap", "method": {"name": "HSE06, without phonons or spin–orbit coupling, but for the values that name the coupling", "program": "dft", "known_error": "In our tests on 44 magnetic insulators of 3d metals, HSE06 missed the measured gap, mostly an edge of absorption, by 0.7 eV on average, and was usually too wide."}, "notes": ["Whether the gap is direct is judged in the zone of the magnetic cell, which is twice as large as the crystal's primitive cell and folds its bands.", "That is with the moments along c, and is only an estimate, since a magnet's band edges may be other states in the two methods.", "The remaining notes are on the crystal's structure and ground state.", "r²SCAN+U+rVV10 can choose the wrong magnetic order, or give one to a crystal that really has none.", "With a U, an order of the d orbitals can distort a crystal far more than it really does."], "structure": {"cell": {"a": 13.505, "b": 7.494, "c": 6.301, "beta": 90.12}, "sites": [["Fe", "2a", 0, 0, 0], ["Fe", "2a", 0.3238, 0, 0.8458], ["Ir", "2a", 0.1507, 0, 0.4201], ["Br", "2a", 0.3135, 0, 0.2345], ["Br", "2a", 0.4911, 0, 0.7457], ["Br", "2a", 0.8347, 0, 0.087], ["Br", "2a", 0.9902, 0, 0.6169], ["Br", "4b", 0.0843, 0.2401, 0.1793], ["Br", "4b", 0.2211, 0.2313, 0.6588]], "relaxed_in": "r²SCAN+U+rVV10 (U = 2.5 eV on Fe)", "starting_structure": "a calculated one from the Open Quantum Materials Database"}, "values": {"band_gap_eV": 1.63, "gap_type": "indirect", "least_direct_gap_eV": 1.68, "band_gap_with_spin_orbit_eV": 1.56, "sizes_of_the_largest_moments_within_atomic_spheres_μB": {"Fe": 3.88, "Br": 0.19}}, "ground_state": {"method": "r²SCAN+U+rVV10", "program": "dft", "energy_above_hull_meV_per_atom": 98, "band_gap_eV": 0.94, "band_gap_with_spin_orbit_eV": 0.87, "magnetic_order": "antiferromagnetic"}, "notes_on_the_results": {"notes": ["The gap with spin–orbit coupling is HSE06's, less the 0.07 eV that the coupling takes from the gap in r²SCAN+U+rVV10 on this structure.", "The remaining notes are on the crystal's structure and ground state.", "The crystal's relaxation began in space group C2/m with 11 atoms in the primitive cell, and didn't keep that symmetry."]}, "run_times": {"this_property": ["HSE06 single point with band energies (22 atoms, 18 k-points, bands at 7 k-points, spin-polarised): 84 s on 32 vCPUs (Intel Xeon)."]}}